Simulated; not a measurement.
{"formula": "Cs6AuH5", "space_group": "C2/m", "property": "band gap", "method": {"name": "HSE06, without phonons or spin–orbit coupling, but for the values that name the coupling", "program": "dft", "known_error": "In our tests on 150 semiconductors to which it gave 1 to 4 eV, HSE06 missed the measured gap by 0.3 eV on average, and was up to about 1 eV too narrow in ionic ones."}, "notes": ["The change that spin–orbit coupling makes to the gap is from HSE06 made self-consistent with it.", "Coordinates of k are in the reciprocal axes of the conventional cell."], "structure": {"cell": {"a": 7.932, "b": 13.709, "c": 7.894, "beta": 109.65}, "sites": [["Cs", "4i", 0.267, 0, 0.7304], ["Cs", "8j", 0.2308, 0.3199, 0.7411], ["Au", "2a", 0, 0, 0], ["H", "2d", 0, 0.5, 0.5], ["H", "4g", 0, 0.3316, 0], ["H", "4h", 0, 0.1622, 0.5]], "relaxed_in": "r²SCAN+rVV10", "starting_structure": "a calculated one from the Alexandria database"}, "values": {"band_gap_eV": 2.88, "gap_type": "direct", "valence_top_at": "Γ", "conduction_bottom_at": "Γ", "least_direct_gap_eV": 2.88, "band_gap_with_spin_orbit_eV": 2.84, "least_direct_gap_with_spin_orbit_eV": 2.84}, "ground_state": {"method": "r²SCAN+rVV10", "program": "dft", "energy_above_hull_meV_per_atom": 37, "band_gap_eV": 2.29, "band_gap_with_spin_orbit_eV": 2.24, "magnetic_order": "none"}, "notes_on_the_results": {"notes": ["The conduction bands are as low at the zone-boundary point k = (0.5, 0.5, −0.5), to within 0.01 eV."]}, "run_times": {"this_property": ["HSE06 single point with band energies, 2 runs (12 atoms): 11 s (12 k-points, bands at 1 k-point) and 22 s (3×3×3 k-mesh, bands at 3 k-points) on 16 vCPUs (Intel Xeon).", "HSE06+SOC single point with band energies (12 atoms, 12 k-points, bands at 1 k-point): 47 s on 16 vCPUs (Intel Xeon).", "Together these used 21 vCPU-minutes."]}}